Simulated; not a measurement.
{"material": "P6₃/mmc Ru(0001) on Fd-3m Bi₂Ru₂O₇(111)", "family": "joints between two conductors", "design": {"substrate": "Bi2Ru2O7", "film": "Ru", "fit": 1}, "method": "One abrupt interface between two stoichiometric slabs in vacuum, at 0 K, with the film strained to the substrate. Indices are on the axes of each space group's standard setting. Each crystal was relaxed beforehand in r²SCAN+rVV10 in VASP. The learned potential PET-MAD ranked its faces and endings, and with D3 chose the arrangement, and but for magnetic metals and some other magnets set the film's thinning and inner displacements and each slab's far face, which DFT holds as they are. r²SCAN+rVV10 in our DFT code (PAW, 480 eV, dipole correction) relaxed up to 6 Å on each side of the interface, and the same atoms of each slab alone, for up to three pairs of endings. The values are those of the pair with the highest work of separation less the cost of its two cuts, which is the potential's less what the bare slabs gain in DFT.", "check_against_measurements": {"summary": "The works were compared with published values for 30 pairs. The 6 pairs of solid elements, whose values rest on estimated surface energies, were 0.27 J/m² off (root mean square), but the 24 of a metal on a carbide, nitride or boride, mostly measured as liquid drops and then raised by 28% (the median by which the solid metals' calculated surface energies exceed their liquids' measured surface tensions), were 1.3 J/m² too high on average, and their differences hardly beat predicting none (1.15 against 1.26 J/m²). The work functions of 41 faces, nearly all of elements, were 0.31 eV off, and 0.11 eV too low on average. Works between other compounds, and the distance, are unchecked. About a fifth of the library was added after this comparison: most of its magnets, ordered alloys and semimetals, every crystal of over 24 atoms, and those with Pr, Nd or a noble gas.", "properties": {"work of separation": {"bar": "missed, with an error in a change of 1.18 J/m², against a bar of 0.45 and 1.44 for predicting no change", "least_change_taken_as_resolved": "1.45 J/m²"}, "contact potential": {"bar": "missed, with an error in a change of 0.41 eV, against a bar of 0.30 and 0.82 for predicting no change", "least_change_taken_as_resolved": "0.45 eV"}}}, "warnings": ["Nothing tests how far the two crystals would react in time, or whether this interface could be grown. Other faces, endings or oxygen contents can give very different values."], "caution": "Some of these results are doubtful; see the notes after them.", "substrate": {"formula": "Bi2Ru2O7", "space_group": "Fd-3m", "lattice_lengths_A": [10.266, 10.266, 10.266], "face": "(111)", "cells_in_the_ending": 1, "outer_planes_before_relaxing": "O₃, BiRu₃ at 0.5 Å, O₃ at 0.9 Å, O₄ at 2.5 Å", "on_the_relaxed_bare_face": "each element's outermost atom lies at a depth of 0.0 Å for O, 0.2 Å for Bi and 0.5 Å for Ru", "bare_work_function_eV": 3.71}, "film": {"formula": "Ru", "space_group": "P6_3/mmc", "lattice_lengths_A": [2.699, 2.699, 4.267], "face": "(0001)", "cells_in_the_ending": 1, "outer_planes_before_relaxing": "Ru, Ru at 2.1 Å", "note": "The lattice lengths are the unstrained crystal's, and the bare levels the strained film's.", "bare_work_function_eV": 5.07}, "fit": "7 cells of Ru(0001) on 1 of Bi₂Ru₂O₇(111), with [41-50] along [10-1], in 45.6 Å² and 86 atoms; the film is strained by +1.7% and +1.7% in the plane and −0.7% along its normal", "values": {"work_of_separation_J_per_m2": 2.74, "shortest_distance_across_A": 2.02, "contact_potential_eV": 1.36}, "standard_errors": {"work_of_separation_J_per_m2": 0.05, "contact_potential_eV": 0.97, "shortest_distance_across_A": 0.01}, "definitions": {"work_of_separation_J_per_m2": "The energy to part the interface into two relaxed slabs, with the film still strained.", "shortest_distance_across_A": "The shortest distance between an atom of the substrate and one of the film.", "contact_potential_eV": "The film's work function less the substrate's, on the bare faces that join.", "standard_errors": "Rough allowances for tied endings, a field in a slab, charge in r²SCAN's bands or a semimetal's gap on the k-mesh. They aren't statistical, and leave out the method's own error."}, "search": ["the learned potential PET-MAD, with D3's dispersion, relaxed 32 placings of 2 pairs of endings, and has a work of separation of 2.83 J/m² for this one", "Bi₂Ru₂O₇ ends, before relaxing and in one cell of its face, in O₃, BiRu₃ at 0.5 Å, O₃ at 0.9 Å, O₄ at 2.5 Å", "Ru ends, before relaxing and in one cell of its face, in Ru, Ru at 2.1 Å"], "other_endings": ["in the same DFT with Bi₂Ru₂O₇ ending in O₄, Bi₃Ru at 1.0 Å, O₄ at 2.0 Å, which ranks 0.08 J/m² behind: contact potential −0.58 eV and work of separation 2.64 J/m², with a bare work function of 5.66 eV for Bi₂Ru₂O₇ and Ru–O nearest across (its joined cell's furthest atom, of O, moved 1.22 Å; less sure, for a rearranged joined cell and the start of a reaction or of mixing)", "another pair of endings ties with the first, in this ranking or in the potential's alone, so its values could have come first"], "bonding": "shortest distance across 2.02 Å (Ru–O, the film's atom first); contacts within 1.17 times their covalent radii and 0.7 Å of both atoms' shortest: Ru–O 6.6 per nm² at 2.02–2.03 Å, Ru–Bi 2.2 per nm² at 2.57 Å, Ru–Ru 19.7 per nm² at 2.69–3.30 Å", "structure": {"cell_A": [[7.259, 0.0, 0.0], [-3.63, 6.287, 0.0], [0.0, 0.0, 35.84]], "symbols": "O O O O Bi Bi Bi Ru O O O O O O O Bi Ru Ru Ru O O O O O O O Bi Bi Bi Ru O O O O O O O Bi Ru Ru Ru O O O Ru Ru Ru Ru Ru Ru Ru Ru Ru Ru Ru Ru Ru Ru Ru Ru Ru Ru Ru Ru Ru Ru Ru Ru Ru Ru Ru Ru Ru Ru Ru Ru Ru Ru Ru Ru Ru Ru Ru Ru Ru Ru", "substrate_atoms": 44, "positions_from_the_learned_potential_A": [[5.03, 1.27, 6.51], [3.65, 3.83, 6.74], [2.2, 1.26, 6.58], [0.18, 4.09, 6.65], [-1.75, 4.96, 7.62], [1.9, 5.02, 7.61], [0.36, 2.03, 7.37], [3.76, 2.0, 7.49], [-3.47, 6.22, 8.32], [2.08, 2.94, 8.59], [3.64, 0.51, 8.69], [5.08, 2.94, 8.64], [-0.0, 2.45, 10.15], [-1.43, 5.0, 10.03], [1.46, 5.02, 10.06], [0.03, 0.16, 10.48], [1.81, 3.15, 10.57], [5.42, 3.13, 10.56], [3.64, 0.0, 10.52], [3.62, 3.69, 10.99], [5.12, 1.22, 11.05], [2.12, 1.22, 11.03], [1.44, 3.32, 12.5], [0.05, 5.85, 12.45], [-1.48, 3.38, 12.49], [7.25, 0.01, 12.83], [5.33, 0.88, 13.48], [1.7, 1.21, 13.56], [3.8, 4.21, 13.53], [-0.01, 4.19, 13.53], [3.62, 2.11, 14.46], [-1.52, 5.01, 14.52], [0.06, 2.48, 14.54], [1.45, 5.11, 14.53], [3.62, 4.54, 15.96], [5.74, 0.89, 16.0], [1.49, 0.87, 15.98], [3.68, 2.11, 16.51], [-1.85, 5.27, 16.52], [1.84, 5.26, 16.52], [-0.01, 2.07, 16.53], [-0.02, 5.92, 16.86], [1.49, 3.35, 16.86], [-1.49, 3.32, 16.85], [0.51, 2.7, 29.33], [-1.05, 3.0, 27.29], [0.51, 2.7, 25.16], [-1.03, 3.01, 23.06], [0.5, 2.72, 20.9], [-1.1, 2.93, 18.79], [5.18, 1.8, 29.33], [3.62, 2.1, 27.29], [5.18, 1.8, 25.16], [3.62, 2.1, 23.06], [5.22, 1.8, 20.97], [3.61, 2.1, 19.07], [7.25, 0.01, 29.33], [5.69, 0.3, 27.29], [7.25, 0.0, 25.16], [5.7, 0.29, 23.06], [7.25, 0.0, 20.91], [5.73, 0.29, 18.86], [2.58, 0.9, 29.33], [1.03, 1.2, 27.29], [2.58, 0.9, 25.16], [1.02, 1.21, 23.06], [2.56, 0.86, 20.98], [0.99, 1.17, 18.86], [1.03, 5.39, 29.33], [-0.53, 5.69, 27.29], [1.03, 5.39, 25.16], [-0.53, 5.68, 23.06], [1.01, 5.38, 20.9], [-0.56, 5.77, 18.78], [3.1, 3.6, 29.33], [1.55, 3.9, 27.29], [3.1, 3.6, 25.16], [1.53, 3.9, 23.06], [3.07, 3.64, 20.98], [1.63, 3.88, 18.79], [-1.56, 4.5, 29.33], [4.14, 4.79, 27.29], [-1.56, 4.49, 25.16], [4.15, 4.8, 23.06], [-1.55, 4.49, 20.9], [4.13, 4.84, 18.85]], "relaxed_positions_A": [[5.03, 1.27, 6.51], [3.65, 3.83, 6.74], [2.2, 1.26, 6.58], [0.18, 4.09, 6.65], [-1.75, 4.96, 7.62], [1.9, 5.02, 7.61], [0.36, 2.03, 7.37], [3.76, 2.0, 7.49], [-3.47, 6.22, 8.32], [2.08, 2.94, 8.59], [3.64, 0.51, 8.69], [5.08, 2.94, 8.64], [-0.0, 2.45, 10.15], [-1.43, 5.0, 10.03], [1.46, 5.02, 10.06], [0.03, 0.16, 10.48], [1.81, 3.15, 10.57], [5.42, 3.13, 10.56], [3.64, 0.0, 10.52], [3.62, 3.69, 10.99], [5.12, 1.22, 11.05], [2.12, 1.22, 11.03], [1.43, 3.33, 12.47], [0.04, 5.86, 12.47], [-1.48, 3.4, 12.48], [7.26, -0.0, 12.83], [5.37, 0.91, 13.52], [1.75, 1.13, 13.54], [3.76, 4.19, 13.52], [0.0, 4.17, 13.52], [3.63, 2.1, 14.42], [-1.53, 5.01, 14.5], [0.06, 2.47, 14.52], [1.46, 5.1, 14.51], [3.62, 4.53, 15.94], [5.74, 0.88, 15.96], [1.51, 0.86, 15.96], [3.64, 2.1, 16.52], [-1.85, 5.26, 16.51], [1.85, 5.25, 16.51], [-0.0, 2.05, 16.51], [-0.02, 5.9, 16.85], [1.49, 3.34, 16.85], [-1.48, 3.32, 16.84], [0.51, 2.7, 29.33], [-1.04, 3.0, 27.29], [0.51, 2.7, 25.16], [-1.03, 3.0, 23.04], [0.52, 2.71, 20.9], [-1.12, 2.94, 18.8], [5.18, 1.8, 29.33], [3.62, 2.1, 27.29], [5.18, 1.8, 25.16], [3.62, 2.1, 23.05], [5.22, 1.8, 20.97], [3.62, 2.1, 19.09], [7.25, 0.0, 29.33], [5.7, 0.3, 27.29], [7.25, 0.0, 25.16], [5.69, 0.29, 23.03], [7.25, 0.0, 20.89], [5.75, 0.3, 18.85], [2.59, 0.9, 29.33], [1.03, 1.2, 27.29], [2.59, 0.9, 25.16], [1.02, 1.21, 23.03], [2.56, 0.86, 20.97], [1.0, 1.16, 18.86], [1.03, 5.39, 29.33], [-0.53, 5.69, 27.29], [1.03, 5.39, 25.16], [-0.52, 5.68, 23.04], [1.02, 5.39, 20.9], [-0.54, 5.79, 18.8], [3.1, 3.6, 29.33], [1.55, 3.9, 27.29], [3.11, 3.6, 25.16], [1.54, 3.9, 23.04], [3.08, 3.64, 20.97], [1.64, 3.86, 18.8], [-1.56, 4.49, 29.33], [4.14, 4.79, 27.29], [-1.56, 4.49, 25.16], [4.16, 4.8, 23.03], [-1.56, 4.49, 20.9], [4.11, 4.84, 18.84]], "largest_force_eV_per_A": 0.039}, "notes_on_the_results": {"warnings": ["In the joined cell, through much of the slab of Bi₂Ru₂O₇, some distances between neighbours have changed by about 0.3 Å beyond any strain, so it may no longer have the structure that is named."]}, "run_times": ["structure search with the learned potential PET-MAD and D3 (86 atoms): 234 s on 16 vCPUs (AMD EPYC).", "r²SCAN+rVV10 relaxation of a slab in our DFT code, 5 runs (42 to 86 atoms): 77 to 473 s each on 16 vCPUs (AMD EPYC, Intel Xeon).", "r²SCAN+rVV10 single point of a slab in our DFT code, 5 runs (42 to 86 atoms): 34 to 248 s each on 16 vCPUs (AMD EPYC, Intel Xeon)."]}